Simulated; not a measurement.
{"material": "amorphous SiO₂/largely crystalline HfO₂ with an oxide layer of 50% Gd and 50% Sm, at 3.6×10¹⁴ cations/cm²", "family": "thinner and thicker dipole layers between amorphous silica and largely crystalline hafnia", "design": {"dopant": "Sm", "codopant": "Gd", "share": 50, "cations": 4}, "added_cations_1e14_per_cm2": {"Gd": 1.81, "Sm": 1.81}, "method": "Learned potentials made this structure. NEP89 quenched the two films, and PET-MAD relaxed them, and then, with every mass set to 25 u, melted the middle of the stack at 5000 K, held it at 3200 K for 4.5 ps, cooled it to 1400 K in 9 ps and then to 100 K, and relaxed it. r²SCAN in VASP at 420 eV (PAW, Γ point, dipole correction) then relaxed it for up to 12 steps, towards 0.12 eV/Å. Atoms tagged 0 stayed where the potentials put them, and those tagged 2 moved as one body. A threshold shift is the vacuum step of a blank, which is the same stack with a layer of HfO₂, less this stack's. The learned potential is poor for open 4f shells, so it melted Y in place of Gd, and only the DFT relaxation tells the two apart. There Gd is trivalent, with its 4f electrons held in the core, so their levels are left out of the gap. The learned potential is poor for open 4f shells, so it melted Y in place of Sm, and only the DFT relaxation tells the two apart. There Sm is trivalent, with its 4f electrons held in the core, so their levels are left out of the gap. Our DFT code has no PAW file of Eu, Gd or Yb with 4f in the core, so VASP calculated these cells. The undoped ones are our DFT code's. The blank's layer has as many cations as this one. What HSE06 adds to the blank is taken from a blank with eight. No cell was tested for whether bonds still join the silica to the hafnia.", "check_against_measurements": "At this dose the method failed its check. With La, Al and Y, mean shifts from the blank were 0.165 V off, where predicting no shift gives 0.166, though the three came out in the measured order. From the stack with no layer, which wasn't the check's zero, they were 0.05 V off. The measured values were interpolated or scaled from other doses, and the other elements and quantities are unchecked at this one. Measured with Gd alone, in other stacks: about −0.35 V from a cap of unknown dose, though +0.11 V without the gate's silicon overlayer (Caraveo-Frescas et al., Applied Physics Letters, 2012). No measured shift was compared for Sm.", "limits": "There is no silicon channel, gate metal or fixed charge, and the layer was put at the interface by hand. The potentials have no explicit long-range electrostatics. PET-MAD's energies favour large dipoles more than r²SCAN's do, so it probably exaggerates differences between layers. The slab's free faces can set its gap. The melt's height is fixed by an assumed volume for each oxide, which the added thickness mostly repeats.", "note": "This is one small glass. Its step scatters from glass to glass by 0.6 to 1.2 V, depending on the layer, so only the mean of many is a prediction. A state's shares are of its weight inside VASP's PAW spheres, and another division would give other shares.", "caution": "Some of these results are doubtful; see the notes after them.", "zero_of_the_shifts": "The blank only adds HfO₂ to HfO₂, which should shift nothing, yet its vacuum step lies 0.21 ± 0.05 V from that of the stack with no layer, for an unknown cause. So the zero of these shifts is unsure by about that much, and those from the blank were mostly more negative than the measured ones.", "threshold_shift_of_all_cells_V": {"mean": -0.301, "standard_error": 0.076, "cells": 128, "mean_from_the_stack_with_no_layer": -0.088}, "r2SCAN": {"vacuum_step_hafnia_less_silica_eV": 0.258, "slab_gap_eV": 3.256, "highest_filled_state_shares": {"O": 0.94, "Si": 0.01, "Hf": 0.03, "Sm": 0.0, "Gd": 0.01}, "lowest_empty_state_shares": {"O": 0.53, "Si": 0.47, "Hf": 0.0, "Sm": 0.0, "Gd": 0.0}, "threshold_shift_V": -1.768, "largest_force_left_eV_per_angstrom": 0.096, "dopants": {"Gd": {"effective_coordination_number": 5.14, "oxygen_bond_angstrom": 2.289, "share_of_its_oxygens_on_Si": 0.6, "share_of_its_oxygens_on_Hf": 0.5}, "Sm": {"effective_coordination_number": 4.8, "oxygen_bond_angstrom": 2.289, "share_of_its_oxygens_on_Si": 0.56, "share_of_its_oxygens_on_Hf": 0.56}}, "Si_O_Si_bridges": 42, "oxygens_on_one_Si": 11, "O_O_bonds": 0}, "structure_from_the_learned_potentials": {"cell_angstrom": [10.5, 10.5, 28.0], "elements": "O O O O O O Si O Si Si Si O O O O O Si Si Si O O O O O O Si Si Si O O O Si O O O O Si O O O O Si O O O O Si Si O O Si Si O O Si O O O O O Si Si Si Si O O O Si O O O Si O O Hf O O Hf O Hf O O O Hf O Hf O O O O Hf O Hf Hf Hf Hf O O O O O O Hf O O O Hf O Hf O O O O Hf O O Hf Hf O O O Hf O O Hf O Hf O O O Hf Hf O O O Hf Hf O O O O Hf O O O O Sm O O Sm O O Gd Gd", "tags": "1011100110110100010100100110001000010111100100001000111100111110010101012111221222212211122121112112112221111211222212122112211221112212211122211111111111", "positions_angstrom": [[7.859, 2.502, 10.093], [5.072, 6.774, 6.578], [4.858, 6.979, 10.061], [3.834, 0.017, 13.02], [6.421, 7.476, 14.512], [7.881, 7.636, 6.241], [1.552, 8.604, 6.584], [6.394, 0.924, 11.573], [3.587, 5.998, 9.84], [4.148, 9.952, 6.416], [7.296, 10.104, 11.304], [1.83, 6.725, 9.842], [2.979, 3.093, 6.486], [1.391, 0.652, 12.08], [3.766, 5.393, 8.308], [9.77, 1.144, 8.673], [4.413, 2.364, 6.717], [4.624, 0.038, 14.454], [8.202, 1.289, 9.077], [3.647, 4.895, 10.985], [1.189, 4.68, 8.067], [5.832, 3.13, 6.409], [8.409, 9.921, 12.474], [2.469, 7.542, 7.448], [9.342, 5.638, 5.52], [9.076, 5.994, 14.366], [2.786, 10.42, 11.793], [9.357, 4.074, 5.967], [6.7, 7.83, 8.433], [0.802, 9.751, 7.447], [9.925, 5.296, 10.214], [0.252, 5.694, 8.928], [4.373, 0.968, 5.869], [9.897, 6.681, 7.928], [2.63, 5.498, 5.985], [7.711, 6.706, 10.575], [3.447, 0.871, 8.87], [4.409, 9.114, 15.196], [0.731, 9.589, 9.825], [5.852, 3.466, 11.636], [9.206, 5.944, 12.707], [7.42, 2.819, 6.689], [1.883, 1.278, 8.687], [3.306, 6.608, 17.006], [0.444, 3.66, 5.879], [4.423, 2.023, 8.305], [1.805, 4.212, 6.61], [0.62, 0.262, 8.686], [3.661, 3.587, 13.257], [3.784, 10.035, 8.009], [9.432, 7.019, 6.388], [6.34, 7.835, 6.855], [2.412, 8.766, 11.53], [8.18, 2.492, 12.738], [6.404, 7.563, 10.024], [7.597, 5.164, 14.508], [8.34, 2.939, 5.281], [7.462, 1.465, 7.622], [5.389, 5.626, 12.918], [3.57, 0.479, 10.443], [4.613, 4.359, 12.254], [9.194, 6.441, 11.212], [6.117, 5.931, 14.362], [3.541, 6.37, 7.033], [8.438, 3.956, 7.365], [7.931, 10.376, 9.808], [2.795, 9.296, 5.711], [7.065, 2.407, 11.552], [5.598, 9.187, 6.291], [6.34, 8.823, 11.027], [0.24, 7.899, 5.844], [1.203, 8.247, 10.599], [7.571, 3.048, 20.701], [5.236, 5.114, 15.464], [1.993, 6.632, 18.6], [1.074, 3.304, 16.716], [7.57, 10.05, 20.702], [3.732, 1.295, 21.198], [0.954, 4.809, 18.777], [1.067, 6.544, 22.293], [7.614, 1.297, 22.658], [10.099, 6.546, 20.9], [10.098, 3.046, 20.902], [7.502, 2.881, 18.476], [2.361, 4.794, 22.67], [1.067, 3.044, 22.294], [0.754, 8.325, 18.84], [9.254, 7.551, 14.856], [8.947, 0.921, 15.045], [7.614, 4.796, 22.656], [6.321, 3.043, 22.288], [3.38, 8.284, 19.029], [8.984, 4.795, 21.186], [2.155, 3.149, 18.559], [4.688, 5.123, 17.378], [7.459, 10.144, 18.581], [10.421, 1.294, 22.714], [0.654, 6.619, 17.017], [0.365, 9.983, 16.942], [5.174, 1.293, 22.719], [6.283, 4.594, 18.501], [6.21, 1.342, 18.988], [1.067, 10.043, 22.294], [10.42, 4.796, 22.716], [2.32, 6.548, 20.712], [8.9, 3.004, 16.843], [10.113, 4.83, 17.16], [8.77, 4.665, 19.01], [4.731, 1.234, 17.513], [10.097, 10.044, 20.903], [6.311, 2.431, 16.792], [3.458, 1.438, 19.094], [4.845, 10.044, 20.906], [6.321, 6.543, 22.287], [2.362, 1.298, 22.671], [5.174, 8.293, 22.719], [4.339, 8.443, 17.08], [8.984, 1.295, 21.186], [0.959, 1.46, 18.433], [2.319, 3.049, 20.711], [7.572, 6.548, 20.701], [7.426, 6.326, 18.631], [0.916, 1.616, 14.767], [2.362, 8.297, 22.668], [3.733, 8.294, 21.197], [8.505, 8.265, 19.029], [9.84, 8.192, 17.245], [5.174, 4.794, 22.719], [7.613, 8.296, 22.656], [8.742, 1.193, 18.921], [1.79, 10.103, 18.612], [10.407, 1.465, 16.499], [10.42, 8.293, 22.716], [4.845, 3.044, 20.906], [8.645, 6.388, 17.122], [6.321, 10.043, 22.288], [8.985, 8.294, 21.186], [3.187, 10.166, 17.259], [4.063, 1.267, 15.395], [5.767, 7.014, 17.737], [4.846, 6.543, 20.905], [3.732, 4.794, 21.198], [2.319, 10.05, 20.712], [3.473, 4.908, 19.079], [6.218, 0.413, 14.378], [8.233, 9.453, 16.819], [2.679, 2.89, 15.023], [3.676, 3.232, 17.118], [10.274, 7.668, 11.102], [10.028, 1.045, 13.104], [5.714, 9.865, 17.586], [10.077, 4.966, 15.085], [7.435, 2.486, 14.97], [7.676, 9.205, 14.68]]}, "structure_after_r2SCAN": {"cell_angstrom": [10.5, 10.5, 28.0], "elements": "O O O O O O Si O Si Si Si O O O O O Si Si Si O O O O O O Si Si Si O O O Si O O O O Si O O O O Si O O O O Si Si O O Si Si O O Si O O O O O Si Si Si Si O O O Si O O O Si O O Hf O O Hf O Hf O O O Hf O Hf O O O O Hf O Hf Hf Hf Hf O O O O O O Hf O O O Hf O Hf O O O O Hf O O Hf Hf O O O Hf O O Hf O Hf O O O Hf Hf O O O Hf Hf O O O O Hf O O O O Sm O O Sm O O Gd Gd", "tags": "1011100110110100010100100110001000010111100100001000111100111110010101012111221222212211122121112112112221111211222212122112211221112212211122211111111111", "positions_angstrom": [[7.791, 2.505, 10.055], [5.072, 6.774, 6.578], [4.762, 6.947, 10.042], [3.601, -0.063, 12.965], [6.073, 7.33, 14.421], [7.881, 7.636, 6.241], [1.552, 8.604, 6.584], [6.223, 0.909, 11.413], [3.491, 5.979, 9.815], [4.148, 9.952, 6.416], [7.141, 10.089, 11.223], [1.666, 6.692, 9.767], [2.979, 3.093, 6.486], [1.232, 0.651, 11.907], [3.766, 5.393, 8.308], [9.77, 1.144, 8.673], [4.413, 2.364, 6.717], [4.333, -0.073, 14.408], [8.202, 1.289, 9.077], [3.401, 4.847, 10.908], [1.189, 4.68, 8.067], [5.832, 3.13, 6.409], [8.184, 9.85, 12.427], [2.469, 7.542, 7.448], [9.342, 5.638, 5.52], [8.764, 5.835, 14.297], [2.623, 10.385, 11.71], [9.357, 4.074, 5.967], [6.7, 7.83, 8.433], [0.802, 9.751, 7.447], [9.838, 5.254, 10.152], [0.252, 5.694, 8.928], [4.373, 0.968, 5.869], [9.897, 6.681, 7.928], [2.63, 5.498, 5.985], [7.584, 6.639, 10.556], [3.447, 0.871, 8.87], [4.123, 8.992, 15.117], [0.573, 9.542, 9.779], [5.633, 3.44, 11.393], [9.035, 5.804, 12.65], [7.42, 2.819, 6.689], [1.883, 1.278, 8.687], [2.875, 6.445, 16.871], [0.444, 3.66, 5.879], [4.423, 2.023, 8.305], [1.805, 4.212, 6.61], [0.62, 0.262, 8.686], [3.462, 3.333, 13.051], [3.784, 10.035, 8.009], [9.432, 7.019, 6.388], [6.34, 7.835, 6.855], [2.271, 8.724, 11.45], [7.895, 2.497, 12.68], [6.313, 7.518, 9.998], [7.269, 5.036, 14.375], [8.34, 2.939, 5.281], [7.462, 1.465, 7.622], [5.084, 5.488, 12.831], [3.51, 0.426, 10.419], [4.378, 4.22, 12.12], [9.071, 6.347, 11.173], [5.78, 5.785, 14.288], [3.541, 6.37, 7.033], [8.438, 3.956, 7.365], [7.896, 10.373, 9.786], [2.795, 9.296, 5.711], [6.867, 2.406, 11.439], [5.598, 9.187, 6.291], [6.2, 8.81, 10.937], [0.24, 7.899, 5.844], [1.035, 8.213, 10.568], [7.062, 2.873, 20.565], [4.891, 4.943, 15.371], [1.551, 6.456, 18.476], [0.63, 3.138, 16.649], [7.061, 9.874, 20.566], [3.223, 1.119, 21.062], [0.502, 4.636, 18.682], [0.558, 6.368, 22.157], [7.106, 1.121, 22.522], [9.59, 6.37, 20.764], [9.589, 2.87, 20.766], [7.042, 2.717, 18.38], [1.853, 4.619, 22.534], [0.558, 2.868, 22.158], [0.301, 8.147, 18.722], [8.92, 7.39, 14.79], [8.61, 0.822, 14.961], [7.105, 4.621, 22.52], [5.813, 2.868, 22.152], [2.909, 8.113, 18.896], [8.475, 4.62, 21.05], [1.707, 2.978, 18.452], [4.254, 4.973, 17.281], [7.017, 9.978, 18.475], [9.912, 1.119, 22.578], [0.213, 6.437, 16.925], [-0.066, 9.81, 16.837], [4.666, 1.118, 22.583], [5.839, 4.439, 18.374], [5.758, 1.177, 18.892], [0.559, 9.868, 22.158], [9.911, 4.62, 22.58], [1.812, 6.372, 20.576], [8.478, 2.844, 16.779], [9.672, 4.655, 17.105], [8.301, 4.506, 18.893], [4.302, 1.053, 17.451], [9.588, 9.868, 20.767], [5.879, 2.258, 16.716], [2.985, 1.263, 18.97], [4.336, 9.869, 20.77], [5.812, 6.368, 22.151], [1.853, 1.122, 22.535], [4.665, 8.118, 22.583], [3.908, 8.279, 16.979], [8.476, 1.119, 21.05], [0.52, 1.279, 18.327], [1.81, 2.873, 20.575], [7.063, 6.373, 20.565], [6.978, 6.165, 18.505], [0.614, 1.415, 14.738], [1.853, 8.121, 22.532], [3.225, 8.118, 21.061], [8.036, 8.087, 18.9], [9.415, 8.016, 17.153], [4.665, 4.619, 22.583], [7.105, 8.12, 22.52], [8.276, 1.032, 18.812], [1.347, 9.913, 18.484], [10.011, 1.306, 16.434], [9.911, 8.118, 22.58], [4.336, 2.869, 20.77], [8.213, 6.213, 17.006], [5.812, 9.868, 22.152], [8.476, 8.119, 21.05], [2.752, 9.984, 17.136], [3.725, 1.122, 15.346], [5.317, 6.845, 17.628], [4.337, 6.368, 20.769], [3.223, 4.618, 21.062], [1.81, 9.875, 20.576], [3.012, 4.758, 18.944], [5.908, 0.337, 14.291], [7.824, 9.311, 16.723], [2.349, 2.81, 14.911], [3.26, 3.08, 17.041], [10.137, 7.603, 11.102], [9.78, 1.017, 12.998], [5.268, 9.684, 17.532], [9.714, 4.766, 15.022], [7.064, 2.392, 14.915], [7.335, 9.084, 14.584]]}, "notes_on_the_results": {"known_limit": "Where our DFT code holds a lanthanide's 4f shell in the core, it uses pslibrary's PAW files with an added f projector. That projector was set by agreement with VASP, so a repeat in VASP isn't wholly independent. "}, "run_times": ["melt and quench of 2 cells with the learned potential PET-MAD, 64 runs (154 atoms): 2,703 to 4,880 s each on 4 vCPUs (AMD EPYC).", "r²SCAN relaxation in VASP, 128 runs (154 atoms): 825 to 3,685 s each on 16 vCPUs (AMD EPYC, Intel Xeon).", "HSE06 single point in VASP, 4 runs (154 atoms): 1,452 to 1,565 s each on 16 vCPUs (AMD EPYC)."]}